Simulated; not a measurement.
{"formula": "Pd3Cu2Zn", "space_group": "P4/mmm", "property": "orbital make-up of the electronic states", "method": {"name": "r²SCAN, with Löwdin's projections of the states", "program": "our DFT code", "known_error": "In our tests on 61 crystals, our DFT code and VASP agreed within 0.05 eV on a centre and 1 point on a share nine times in ten, but another choice of orbitals often changes a share by 10 to 60% of itself, and typically moves a centre by 0.1 eV, or by 0.3 for an early metal's d and 0.7 for a metal's p."}, "notes": ["Our DFT code projects the states on free atoms' orbitals, made orthogonal by Löwdin's method, and our own script averages over energy, so counts and shares are approximate.", "A shell's centre is the mean energy of the middle 80% of its filled states, over all its element's atoms, and its marks are the means around their 10% and 90% points. Its count includes its share of the bonds, so a formally empty shell has one too.", "In our tests against measurement (in arXiv:1505.05245 and arXiv:2007.11150), r²SCAN put the d states of Zn and Cd 1.6 to 3.2 eV too high.", "Energies are from the Fermi level, and states are counted down to −12 eV, or −17 for Zn 3d. A shell may have gaps between its marks, so its centre is a mean and needn't be a level. Weight in a distant band can pull a mark far out, and the centre too.", "Densities of states are of both spins, and are converged to about 5%, except beside narrow peaks and in dips. Those at the Fermi level are averaged over about 0.1 eV, so beside a steep edge they take in its tail."], "caution": "Some of these results are doubtful; see the notes after them.", "structure": {"cell": {"a": 2.998, "c": 8.955}, "sites": [["Pd", "1a", 0, 0, 0], ["Pd", "2g", 0, 0, 0.3324], ["Cu", "2h", 0.5, 0.5, 0.1628], ["Zn", "1d", 0.5, 0.5, 0.5]], "relaxed_in": "r²SCAN", "starting_structure": "a calculated one from the Alexandria database"}, "values": {"filled_shells": {"Pd 4d": {"electrons_per_atom": 9.5, "centre_eV": -2.84, "lower_mark_eV": -4.8, "upper_mark_eV": -0.9}, "Cu 3d": {"electrons_per_atom": 9.8, "centre_eV": -2.08, "lower_mark_eV": -3.8, "upper_mark_eV": -0.9}, "Zn 3d": {"electrons_per_atom": 10.0, "centre_eV": -7.26, "lower_mark_eV": -7.5, "upper_mark_eV": -6.3}}, "states_at_the_fermi_level_per_eV_per_atom": 0.21, "mean_states_per_eV_per_atom_in_ranges_from_the_fermi_level": {"−1.5 to 0 eV": 1.61, "−0.3 to 0 eV": 0.24, "0 to 0.3 eV": 0.2, "0 to 1.5 eV": 0.26}, "shares_at_the_fermi_level_percent": {"Pd 4d": 30, "Cu 3d": 22, "the rest": 47}, "states_at_the_fermi_level_per_eV_per_atom_of_its_element": {"Pd 4d": 0.13, "Cu 3d": 0.14, "Zn 3d": 0.005}}, "ground_state": {"method": "r²SCAN", "program": "our DFT code", "energy_above_hull_meV_per_atom": 15, "magnetic_order": "none"}, "notes_on_the_results": {"notes": ["Within 1.5 eV of the Fermi level the density of states, per eV and atom and averaged over about 0.1 eV, is highest (3.85) at −1.45 eV. It stays above half of that from −1.68 to −1.07 eV, which reaches beyond those 1.5 eV. Within 1.5 eV of the Fermi level it is lowest (0.19) at +0.30 eV.", "The rest of the states lies in shells that aren't named, such as most elements' outer s, or in no orbital, as between the atoms. At the Fermi level it is so large that the named shells are a poor description. Most metals' empty p shells aren't projected on, so their neighbours' counts and shares take in part of that weight.", "The remaining notes are on the crystal's structure and ground state.", "The crystal lies 15 meV per atom above another structure of this formula, one built by analogy with a form of MgPd₃Cu₂, in space group P-3m1."]}, "run_times": {"this_property": ["Our DFT code, r²SCAN single point with density of states (6 atoms, 576 k-points, 3,872-point k-mesh for the density of states): 46 s on 4 vCPUs (AMD EPYC)."]}}